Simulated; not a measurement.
{"formula": "C18H24CuN6O6", "space_group": "P-1", "property": "orbital make-up of the electronic states", "method": {"name": "r²SCAN+rVV10, with Löwdin's projections of the states", "program": "our DFT code", "known_error": "In our tests on 61 crystals, our DFT code and VASP agreed within 0.05 eV on a centre and 1 point on a share nine times in ten, but another choice of orbitals often changes a share by 10 to 60% of itself, and typically moves a centre by 0.1 eV, or by 0.3 for an early metal's d and 0.7 for a metal's p."}, "notes": ["Our DFT code projects the states on free atoms' orbitals, made orthogonal by Löwdin's method, and our own script averages over energy, so counts and shares are approximate.", "A shell's centre is the mean energy of the middle 80% of its filled states, over all its element's atoms, and its marks are the means around their 10% and 90% points. Its count includes its share of the bonds, so a formally empty shell has one too.", "Energies are from the valence-band top, and states are counted down to −12 eV. A shell may have gaps between its marks, so its centre is a mean and needn't be a level. Weight in a distant band can pull a mark far out, and the centre too.", "The shares of the highest filled and the lowest empty state are means over any states that are degenerate with them. Those within 0.3 eV can differ, since a flatter band nearby can outweigh that state.", "The rest of the states lies in shells that aren't named, such as most elements' outer s, or in no orbital, as between the atoms. Most metals' empty p shells aren't projected on, so their neighbours' counts and shares take in part of that weight.", "The remaining notes are on the crystal's structure and ground state.", "Without a U, the gap in r²SCAN+rVV10 of a compound with moments on an open d shell can be several times too narrow.", "r²SCAN+rVV10 can choose the wrong magnetic order, or give one to a crystal that really has none."], "caution": "Some of these results are doubtful; see the notes after them.", "structure": {"cell": {"a": 7.637, "b": 8.604, "c": 8.83, "alpha": 65.05, "beta": 87.06, "gamma": 67.25}, "sites": [["N", "2i", 0.0576, 0.1393, 0.1049], ["N", "2i", 0.1872, 0.7584, 0.1772], ["N", "2i", 0.439, 0.7805, 0.4979], ["H", "2i", -0.0031, 0.7291, 0.3511], ["H", "2i", 0.0538, 0.6127, 0.7058], ["H", "2i", 0.1409, 0.1811, 0.4243], ["H", "2i", 0.1604, 0.4662, 0.0946], ["H", "2i", 0.2134, 0.4115, 0.5558], ["H", "2i", 0.3468, 0.2467, 0.2117], ["H", "2i", 0.3206, 0.1075, 0.8221], ["H", "2i", 0.2796, 0.9931, 0.7395], ["H", "2i", 0.3124, 0.8395, 0.5349], ["H", "2i", 0.405, 0.7643, 0.0271], ["H", "2i", 0.3644, 0.5505, 0.7859], ["H", "2i", 0.4882, 0.8598, 0.3982], ["Cu", "1a", 0, 0, 0], ["C", "2i", 0.0089, 0.8487, 0.7531], ["C", "2i", 0.0667, 0.265, 0.2955], ["C", "2i", 0.1388, 0.6602, 0.3247], ["C", "2i", 0.1675, 0.2401, 0.0434], ["C", "2i", 0.1947, 0.3164, 0.1621], ["C", "2i", 0.2589, 0.4834, 0.4379], ["C", "2i", 0.3657, 0.6803, 0.1436], ["C", "2i", 0.4425, 0.3958, 0.3999], ["C", "2i", 0.4947, 0.5041, 0.2489], ["O", "2i", 0.1202, 0.9182, 0.677], ["O", "2i", 0.2345, 0.2647, 0.9097], ["O", "2i", 0.379, 0.026, 0.7663]], "relaxed_in": "r²SCAN+rVV10", "starting_structure": "a measured one from the Crystallography Open Database"}, "values": {"filled_shells": {"N 2p": {"electrons_per_atom": 3.9, "centre_eV": -5.34, "lower_mark_eV": -10.1, "upper_mark_eV": -0.9}, "H 1s": {"electrons_per_atom": 0.6, "centre_eV": -6.54, "lower_mark_eV": -9.9, "upper_mark_eV": -3.6}, "Cu 3d": {"electrons_per_atom": 9.3, "centre_eV": -2.69, "lower_mark_eV": -4.9, "upper_mark_eV": -1.6}, "C 2p": {"electrons_per_atom": 2.6, "centre_eV": -5.68, "lower_mark_eV": -9.8, "upper_mark_eV": -1.9}, "O 2p": {"electrons_per_atom": 4.8, "centre_eV": -4.16, "lower_mark_eV": -8.0, "upper_mark_eV": -1.5}}, "shares_within_0.3_eV_of_the_valence_band_top_percent": {"N 2p": 42, "Cu 3d": 31, "C 2p": 10, "H 1s": 2, "O 2p": 1, "the rest": 14}, "shares_within_0.3_eV_of_the_conduction_band_bottom_percent": {"Cu 3d": 53, "N 2p": 27, "C 2p": 5, "H 1s": 2, "the rest": 13}, "shares_of_the_highest_filled_state_percent": {"N 2p": 42, "Cu 3d": 29, "C 2p": 12, "H 1s": 2, "O 2p": 2, "the rest": 13}, "shares_of_the_lowest_empty_state_percent": {"Cu 3d": 53, "N 2p": 27, "C 2p": 4, "H 1s": 2, "the rest": 13}, "other_spins_edge_below_the_valence_band_top_eV": 0.36, "other_spins_edge_above_the_conduction_band_bottom_eV": 1.65, "top_and_bottom_have_opposite_spins": true}, "ground_state": {"method": "r²SCAN+rVV10", "program": "our DFT code", "energy_above_hull_meV_per_atom": 147, "magnetic_order": "ferromagnetic", "kind_of_order_is_decided_in_this_method": false}, "notes_on_the_results": {"notes": ["What a shell has below the lowest energy that is counted, as in the 2s bands of N, O and F, is left out, so its count can be short. That limit may run through a band here, so the marks and centres of N 2p may depend on it.", "The remaining notes are on the crystal's structure and ground state.", "Its volume ends 9% smaller than in the measured structure from which it began. The calculation leaves out thermal and zero-point expansion.", "The magnetic order is undecided, since the lowest states are too close to rank with confidence. The spins lie 7.6 Å or more apart and hardly couple, so they would be paramagnetic at all but the lowest temperatures."]}, "run_times": {"this_property": ["Our DFT code, r²SCAN+rVV10 single point with density of states (55 atoms, 4×4×4 k-mesh, 448-point k-mesh for the density of states, spin-polarised): 7.5 min on 16 vCPUs (AMD EPYC)."]}}